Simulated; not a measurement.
{"formula": "Ca4Ti4O11", "space_group": "Pm", "property": "band gap", "method": {"name": "HSE06, without phonons or spin–orbit coupling", "program": "dft", "known_error": "We have no test on such magnets, and in our tests on 44 magnetic insulators of 3d metals HSE06 missed the measured gap by 0.7 eV on average."}, "notes": ["Whether the gap is direct is judged in the zone of the magnetic cell, which is twice as large as the crystal's primitive cell and folds its bands.", "The remaining notes are on the crystal's structure and ground state.", "r²SCAN+U can choose the wrong magnetic order, or give one to a crystal that really has none."], "values": {"band_gap_eV": 0.91, "gap_type": "direct", "least_direct_gap_eV": 0.91, "sizes_of_the_largest_moments_within_atomic_spheres_μB": {"Ti": 0.27}}, "structure": {"cell": {"a": 5.385, "b": 7.642, "c": 5.487, "beta": 89.99}, "sites": [["Ca", "1a", 0, 0, 0], ["Ca", "1a", 0.4689, 0, 0.5007], ["Ca", "1b", 0.4921, 0.5, 0.4305], ["Ca", "1b", 0.9818, 0.5, 0.9171], ["Ti", "2c", 0.4949, 0.2442, 0.9673], ["Ti", "2c", 0.9814, 0.2514, 0.4686], ["O", "1a", 0.566, 0, 0.9176], ["O", "1a", 0.9024, 0, 0.4242], ["O", "1b", 0.0658, 0.5, 0.48], ["O", "2c", 0.1887, 0.2098, 0.7407], ["O", "2c", 0.2721, 0.2178, 0.2378], ["O", "2c", 0.6953, 0.2949, 0.6672], ["O", "2c", 0.7653, 0.3033, 0.1663]], "relaxed_in": "r²SCAN+U (U = 1.4 eV on Ti)", "starting_structure": "a calculated one from the Open Quantum Materials Database"}, "ground_state": {"method": "r²SCAN+U", "program": "dft", "energy_above_hull_meV_per_atom": 76, "band_gap_eV": 0.53, "magnetic_order": "antiferromagnetic"}, "notes_on_the_results": {"notes": ["The remaining notes are on the crystal's structure and ground state.", "Against the structure on which the magnetic orders were first compared, the lowest one's relaxation shifts atoms by up to 0.05 Å."]}, "run_times": {"this_property": ["HSE06 single point with band energies (38 atoms, 16 k-points, bands at 4 k-points, spin-polarised): 3.0 min on 16 vCPUs (AMD EPYC).", "PBEsol+U single point (38 atoms, 6 k-points, spin-polarised): 30 s on 4 vCPUs (AMD EPYC).", "HSE06 single point (38 atoms, 16 k-points, spin-polarised): 9.2 min on 16 vCPUs (AMD EPYC).", "Together these used 3.3 vCPU-hours."]}}